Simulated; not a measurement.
{"formula": "SrAg2O4", "space_group": "I4_1/a", "property": "infrared spectrum", "method": {"name": "r²SCAN, from the harmonic vibrations at Γ and the Born charges", "program": "dft", "known_error": "In our tests of r²SCAN on 200 measured infrared and Raman lines of 41 crystals, half of the frequencies were within 1.6% and nine in ten within 7%, soft ones worst, but no intensity was compared with a measurement."}, "notes": ["By symmetry, the optical modes are 3Ag + 4Bg + 4Eg, seen in Raman spectra alone; 6Au + 6Eu, seen in infrared spectra alone; and 6Bu, seen in neither.", "Only a few kinds of bond are examined in naming a mode's motion, so it may also stretch others.", "The lines are at their harmonic, transverse frequencies. Stability away from Γ wasn't calculated. Intensities are areas, averaged over directions and for a mole of the formula as it's written. A relative one has the largest as 100, and is null where symmetry forbids the line. Brackets give the direction of the field that is absorbed. Only the main shares of the kinetic energy are given.", "The remaining notes are on the crystal's structure and ground state.", "In our tests on oxides and fluorides of Cu or Ag that is beyond divalent, the gap in r²SCAN was typically 45 to 65% narrower than HSE06's, which may itself be too wide."], "structure": {"origin_choice": 2, "cell": {"a": 6.143, "c": 10.2}, "sites": [["Ag", "8c", 0, 0, 0], ["Sr", "4b", 0, 0.25, 0.625], ["O", "16f", 0.1436, 0.0315, 0.8248]], "relaxed_in": "r²SCAN", "starting_structure": "a calculated one from the Open Quantum Materials Database"}, "values": {"infrared_active_lines": 12, "strongest_line_cm-1": 591, "its_intensity_km_per_mol": 1142, "total_intensity_km_per_mol": 3032, "highest_polar_longitudinal_frequency_cm-1": 646, "lines": [{"frequency_cm-1": 124, "symmetry": "Au (∥ c)", "relative_intensity": 3, "raman_active": false, "kinetic_energy": "Ag 58%, Sr 36%"}, {"frequency_cm-1": 128, "symmetry": "Bu", "relative_intensity": null, "raman_active": false, "kinetic_energy": "Ag 85%, O 15%"}, {"frequency_cm-1": 134, "symmetry": "Eu (⊥ c)", "relative_intensity": 9, "raman_active": false, "kinetic_energy": "Sr 61%, Ag 38%"}, {"frequency_cm-1": 142, "symmetry": "Eg", "relative_intensity": null, "raman_active": true, "kinetic_energy": "Sr 97%"}, {"frequency_cm-1": 144, "symmetry": "Eu (⊥ c)", "relative_intensity": 2, "raman_active": false, "kinetic_energy": "Ag 83%"}, {"frequency_cm-1": 151, "symmetry": "Bg", "relative_intensity": null, "raman_active": true, "kinetic_energy": "Sr 100%"}, {"frequency_cm-1": 153, "symmetry": "Bu", "relative_intensity": null, "raman_active": false, "kinetic_energy": "Ag 91%"}, {"frequency_cm-1": 154, "symmetry": "Au (∥ c)", "relative_intensity": 2, "raman_active": false, "kinetic_energy": "Ag 56%, Sr 39%"}, {"frequency_cm-1": 158, "symmetry": "Au (∥ c)", "relative_intensity": 0, "raman_active": false, "kinetic_energy": "Ag 79%, O 21%"}, {"frequency_cm-1": 213, "symmetry": "Ag", "relative_intensity": null, "raman_active": true, "kinetic_energy": "O 100%"}, {"frequency_cm-1": 220, "symmetry": "Eu (⊥ c)", "relative_intensity": 4, "raman_active": false, "kinetic_energy": "Ag 79%"}, {"frequency_cm-1": 254, "symmetry": "Eg", "relative_intensity": null, "raman_active": true, "kinetic_energy": "O 97%"}, {"frequency_cm-1": 272, "symmetry": "Bg", "relative_intensity": null, "raman_active": true, "kinetic_energy": "O 100%"}, {"frequency_cm-1": 285, "symmetry": "Bu", "relative_intensity": null, "raman_active": false, "kinetic_energy": "Ag 95%"}, {"frequency_cm-1": 312, "symmetry": "Eu (⊥ c)", "relative_intensity": 18, "raman_active": false, "kinetic_energy": "O 93%"}, {"frequency_cm-1": 339, "symmetry": "Au (∥ c)", "relative_intensity": 7, "raman_active": false, "kinetic_energy": "O 90%"}, {"frequency_cm-1": 347, "symmetry": "Bu", "relative_intensity": null, "raman_active": false, "kinetic_energy": "O 92%"}, {"frequency_cm-1": 429, "symmetry": "Eg", "relative_intensity": null, "raman_active": true, "kinetic_energy": "O 100%", "motion": "stretches Ag–O"}, {"frequency_cm-1": 430, "symmetry": "Bg", "relative_intensity": null, "raman_active": true, "kinetic_energy": "O 100%", "motion": "stretches Ag–O"}, {"frequency_cm-1": 467, "symmetry": "Ag", "relative_intensity": null, "raman_active": true, "kinetic_energy": "O 100%", "motion": "stretches Ag–O"}, {"frequency_cm-1": 509, "symmetry": "Bu", "relative_intensity": null, "raman_active": false, "kinetic_energy": "O 89%", "motion": "stretches Ag–O"}, {"frequency_cm-1": 520, "symmetry": "Eu (⊥ c)", "relative_intensity": 49, "raman_active": false, "kinetic_energy": "O 80%, Ag 20%", "motion": "stretches Ag–O"}, {"frequency_cm-1": 534, "symmetry": "Ag", "relative_intensity": null, "raman_active": true, "kinetic_energy": "O 100%", "motion": "stretches Ag–O"}, {"frequency_cm-1": 548, "symmetry": "Au (∥ c)", "relative_intensity": 0, "raman_active": false, "kinetic_energy": "O 78%, Ag 22%", "motion": "stretches Ag–O"}, {"frequency_cm-1": 548, "symmetry": "Eg", "relative_intensity": null, "raman_active": true, "kinetic_energy": "O 100%", "motion": "stretches Ag–O"}, {"frequency_cm-1": 575, "symmetry": "Bg", "relative_intensity": null, "raman_active": true, "kinetic_energy": "O 100%", "motion": "stretches Ag–O"}, {"frequency_cm-1": 591, "symmetry": "Au (∥ c)", "relative_intensity": 100, "raman_active": false, "kinetic_energy": "O 83%, Ag 17%", "motion": "stretches Ag–O"}, {"frequency_cm-1": 593, "symmetry": "Eu (⊥ c)", "relative_intensity": 71, "raman_active": false, "kinetic_energy": "O 84%, Ag 16%", "motion": "stretches Ag–O"}, {"frequency_cm-1": 602, "symmetry": "Bu", "relative_intensity": null, "raman_active": false, "kinetic_energy": "O 89%", "motion": "stretches Ag–O"}]}, "ground_state": {"method": "r²SCAN", "program": "dft", "energy_above_hull_meV_per_atom": 0, "magnetic_order": "none"}, "notes_on_the_results": {"notes": ["The Born charges, as means over directions and each element's atoms, are 2.06 for Ag, 2.62 for Sr and −1.68 for O. A line's dipole needn't follow from the mean Born charges, since their principal values run from 0.52 to 3.16 for Ag and from −2.74 to −1.04 for O."]}, "run_times": {"this_property": ["r²SCAN DFPT Γ-point phonons, permittivity and Born charges with their ground state (14 atoms, 5×5×5 k-mesh, further k-points of its own for the field's response): 39 s on 16 vCPUs (AMD EPYC)."]}}